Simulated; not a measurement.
{"material": "amorphous Si₆₅Mg₃₅ oxide", "family": "silicate glasses and oxynitrides", "design": {"base": "Si", "second": "Mg", "second_percent": 35, "third": null, "third_percent": 0, "fourth": null, "fourth_percent": 0, "nitrogen": 0}, "nominal_atomic_percent": {"Mg": 13.21, "O": 62.26, "Si": 24.53}, "method": "One cell of this glass, which learned potentials quenched from the melt and DFT then relaxed. One cell's values scatter about the glass's. Springs kept the hot anions from pairing. So fast a quench leaves more disorder than a real glass has, and the composition may really crystallise or unmix. VASP then calculated the cells in r²SCAN+rVV10 at one k-point, without spin. A cell counts as relaxed if no force is over 0.15 eV/Å. A learned potential proposes how the ions follow a strain or a field, and directions in which it slides are pinned. That can leave one cell's modulus a fifth too high. The moduli are Voigt's averages, an upper bound. Neighbours are counted within 1.32 times the cation's usual distance to its three nearest anions, and their means are over the cations. The mean bond length averages each kind of bond's median. The formation energy is from the elements' crystals and molecules, whose runs had their own cutoff and k-meshes, with no correction. The electrons' responses are plain r²SCAN's. The spectrum is of independent electrons on a finer mesh, with the empty bands raised by HSE06's shift. Tauc's line is fitted where α is 30,000 to 200,000 per cm, and no gap is given where it ends well below the cells' lowest transitions. The index is at 633 nm, from ε∞ in a finite field, with that spectrum's dispersion.", "check_against_measurements": {"summary": "Against measurements on dense films and bulk glasses of oxides and oxynitrides, this method's mean error, and its root-mean-square error in a change, were: density 1% low and 5% (45 cases); Young's modulus 18% low and 21% (29 cases); index 1% high and 3% (34 cases); dielectric constant κ 3% low and 37% (76 cases); Tauc gap 13% low and 23% (31 cases, and 1 with no value). Over amorphous materials of all sorts, they were 1% high and 2% for 50 bond lengths, and 1% high and 13% for 53 coordination numbers. No formation energy or thermal conductivity was compared.", "properties": {"density": {"bar": "met", "least_change_taken_as_resolved": "12%"}, "Young's modulus": {"bar": "missed, with an error in a change of 21% (23% among films), against a bar of 11% and 64% for predicting no change", "least_change_taken_as_resolved": "26%"}, "refractive index": {"bar": "missed, with an error in a change of 4.1% among films, against a bar of 3.5% and 19% for predicting no change", "least_change_taken_as_resolved": "7%"}, "dielectric constant κ": {"bar": "missed, with an error in a change of 37% (45% among films), against a bar of 15% and 90% for predicting no change", "least_change_taken_as_resolved": "57%"}, "Tauc gap": {"bar": "missed, with an error in a change of 23%, against a bar of 9% and 39% for predicting no change", "least_change_taken_as_resolved": "26%"}, "mean bond length": {"bar": "missed, with an error in a change of 2.7% among films, against a bar of 2% and 22% for predicting no change", "least_change_taken_as_resolved": "4%"}, "mean coordination number": {"bar": "missed, with an error in a change of 13% (15% among films), against a bar of 10% and 69% for predicting no change", "least_change_taken_as_resolved": "17%"}}}, "atoms_in_the_cell": {"Mg": 13, "O": 63, "Si": 25}, "density_g_per_cm3": 2.537, "youngs_modulus_gpa": 74.5, "mean_coordination": 4.211, "mean_bond_length_angstrom": 1.772, "formation_energy_ev_per_atom": -2.948, "static_dielectric_constant": 6.016, "refractive_index": 1.539, "tauc_gap_ev": 6.289, "bulk_modulus_gpa": 51.016, "shear_modulus_gpa": 29.643, "electronic_dielectric_constant": 2.339, "hse06_gap_between_levels_at_gamma_ev": 5.594, "failures": [], "structure_from_the_learned_potential": {"cubic_cell_side_angstrom": 11.021, "positions_angstrom": {"Mg": [[3.919, 5.029, 7.944], [8.08, 2.737, 4.994], [0.967, 9.973, 2.433], [6.423, 9.765, 5.858], [5.586, 6.022, 10.729], [9.125, 3.212, 8.445], [0.336, 7.146, 1.669], [9.999, 7.324, 8.596], [8.797, 10.594, 3.974], [4.66, 1.965, 6.282], [8.38, 0.445, 9.645], [9.163, 8.227, 0.422], [6.918, 6.471, 7.87]], "O": [[3.365, 7.153, 0.838], [6.768, 10.595, 4.141], [8.822, 5.968, 7.672], [2.065, 5.248, 4.425], [8.628, 3.456, 2.778], [10.69, 2.234, 1.693], [2.652, 2.047, 10.335], [5.687, 9.033, 0.32], [1.609, 8.903, 7.321], [7.862, 2.37, 9.762], [10.976, 10.828, 6.819], [8.447, 10.202, 6.375], [6.127, 10.201, 8.966], [4.055, 3.958, 5.477], [10.52, 9.248, 9.133], [3.064, 1.54, 1.869], [4.126, 8.96, 7.92], [5.664, 5.367, 6.939], [9.836, 6.645, 10.431], [8.917, 3.776, 6.41], [6.644, 3.26, 0.894], [9.22, 7.393, 2.216], [4.41, 1.028, 4.121], [4.021, 9.322, 2.285], [5.666, 0.223, 1.847], [4.019, 4.412, 2.867], [6.505, 4.669, 9.657], [8.756, 6.055, 4.869], [9.254, 1.158, 5.145], [6.715, 2.035, 3.317], [10.082, 10.744, 2.503], [2.999, 6.578, 7.284], [1.203, 5.906, 0.018], [10.365, 4.83, 1.234], [10.976, 6.668, 3.774], [10.054, 0.285, 10.845], [1.305, 0.006, 0.704], [5.263, 0.024, 6.642], [5.916, 5.915, 1.59], [9.117, 1.235, 7.926], [1.749, 8.141, 2.592], [9.021, 8.594, 4.511], [6.312, 3.012, 5.794], [1.89, 0.012, 3.726], [10.911, 4.059, 3.698], [4.18, 6.964, 3.333], [10.466, 4.173, 9.568], [2.381, 2.627, 4.105], [8.076, 9.475, 10.38], [10.963, 5.353, 6.055], [8.295, 1.246, 1.385], [3.754, 5.561, 9.897], [2.307, 7.781, 9.53], [3.797, 10.804, 0.082], [10.052, 8.093, 6.858], [6.028, 5.258, 4.24], [1.237, 10.735, 9.273], [0.024, 8.931, 0.596], [6.47, 7.463, 9.5], [3.779, 3.017, 7.921], [5.246, 2.282, 9.986], [3.793, 0.558, 8.585], [7.237, 8.062, 6.507]], "Si": [[2.792, 7.976, 7.951], [2.655, 6.543, 10.524], [6.573, 3.194, 10.251], [8.737, 8.575, 6.19], [0.563, 9.904, 8.009], [4.765, 10.435, 8.06], [3.298, 7.861, 2.314], [5.831, 0.644, 3.392], [0.287, 10.168, 10.535], [5.12, 5.667, 2.913], [9.38, 7.139, 3.786], [3.114, 4.059, 4.15], [3.845, 2.061, 9.211], [9.882, 0.847, 1.369], [9.331, 5.318, 6.287], [10.205, 3.647, 2.319], [5.641, 4.478, 5.619], [6.591, 8.986, 9.989], [10.671, 5.266, 10.67], [9.51, 0.472, 6.593], [7.513, 2.535, 1.983], [2.657, 0.892, 0.447], [2.844, 1.207, 3.446], [0.488, 5.322, 4.546], [4.798, 10.094, 1.112]]}}, "structure_relaxed_by_dft": {"cubic_cell_side_angstrom": 10.986, "positions_angstrom": {"Mg": [[3.912, 5.016, 7.91], [8.055, 2.729, 4.979], [0.945, 9.923, 2.442], [6.392, 9.71, 5.844], [5.586, 6.01, 10.693], [9.11, 3.184, 8.421], [0.318, 7.117, 1.655], [9.969, 7.31, 8.576], [8.748, 10.55, 3.95], [4.643, 1.962, 6.272], [8.351, 0.441, 9.607], [9.12, 8.191, 0.43], [6.902, 6.423, 7.877]], "O": [[3.365, 7.147, 0.832], [6.733, 10.551, 4.13], [8.804, 5.947, 7.667], [2.068, 5.253, 4.382], [8.599, 3.467, 2.758], [10.661, 2.221, 1.694], [2.632, 2.055, 10.307], [5.686, 9.018, 0.343], [1.626, 8.899, 7.278], [7.847, 2.36, 9.746], [10.948, 10.806, 6.78], [8.419, 10.163, 6.36], [6.107, 10.19, 8.96], [4.047, 3.947, 5.449], [10.489, 9.222, 9.092], [3.05, 1.54, 1.869], [4.135, 8.931, 7.892], [5.647, 5.355, 6.918], [9.82, 6.621, 10.402], [8.9, 3.746, 6.406], [6.596, 3.254, 0.894], [9.165, 7.352, 2.202], [4.382, 1.034, 4.124], [4.002, 9.303, 2.298], [5.635, 0.252, 1.843], [4.018, 4.387, 2.836], [6.5, 4.667, 9.613], [8.724, 6.016, 4.865], [9.215, 1.15, 5.106], [6.694, 2.04, 3.328], [10.035, 10.689, 2.491], [3.002, 6.561, 7.231], [1.216, 5.882, 0.002], [10.364, 4.82, 1.234], [10.927, 6.65, 3.759], [10.015, 0.287, 10.805], [1.287, 0.003, 0.712], [5.262, 0.037, 6.624], [5.924, 5.916, 1.582], [9.079, 1.225, 7.897], [1.73, 8.099, 2.587], [8.969, 8.559, 4.491], [6.3, 2.996, 5.796], [1.869, 0.001, 3.724], [10.878, 4.043, 3.703], [4.169, 6.932, 3.326], [10.451, 4.146, 9.526], [2.35, 2.628, 4.091], [8.066, 9.446, 10.345], [10.942, 5.336, 6.052], [8.258, 1.245, 1.39], [3.765, 5.549, 9.857], [2.308, 7.762, 9.485], [3.772, 10.764, 0.077], [10.043, 8.061, 6.826], [6.027, 5.233, 4.221], [1.238, 10.709, 9.244], [0.021, 8.89, 0.593], [6.444, 7.447, 9.48], [3.752, 3.018, 7.887], [5.228, 2.278, 9.941], [3.765, 0.56, 8.553], [7.216, 8.02, 6.511]], "Si": [[2.796, 7.957, 7.905], [2.663, 6.529, 10.486], [6.553, 3.19, 10.215], [8.712, 8.536, 6.175], [0.571, 9.886, 7.971], [4.754, 10.414, 8.037], [3.284, 7.837, 2.319], [5.803, 0.651, 3.394], [0.281, 10.132, 10.501], [5.119, 5.644, 2.896], [9.329, 7.103, 3.772], [3.105, 4.049, 4.123], [3.819, 2.065, 9.178], [9.843, 0.839, 1.366], [9.31, 5.29, 6.282], [10.181, 3.639, 2.319], [5.631, 4.463, 5.602], [6.572, 8.968, 9.971], [10.658, 5.239, 10.63], [9.476, 0.472, 6.557], [7.477, 2.54, 1.983], [2.636, 0.892, 0.45], [2.816, 1.204, 3.447], [0.493, 5.315, 4.537], [4.776, 10.073, 1.121]]}}, "run_times": ["melt and quench on the learned potential PET-MAD-S 1.6 (with VASP's single points, to correct its pressure), 6 runs (98 to 101 atoms): 5,406 to 7,275 s each on 4 vCPUs (AMD EPYC).", "r²SCAN+rVV10 relaxation in VASP, 6 runs (98 to 101 atoms): 171 to 819 s each on 16 vCPUs (AMD EPYC, Intel Xeon).", "r²SCAN response to a field in VASP, 4 runs (98 to 101 atoms): 631 to 1,241 s each on 16 vCPUs (AMD EPYC, Intel Xeon).", "r²SCAN+rVV10 force constants in VASP, 4 runs (98 to 101 atoms): 439 to 648 s each on 16 vCPUs (AMD EPYC).", "r²SCAN+rVV10 elastic constants in VASP, 6 runs (98 to 101 atoms): 573 to 775 s each on 16 vCPUs (AMD EPYC, Intel Xeon).", "HSE06 levels in VASP, 4 runs (98 to 101 atoms): 84 to 129 s each on 16 vCPUs (AMD EPYC, Intel Xeon).", "r²SCAN optical spectrum in VASP, 4 runs (98 to 101 atoms): 299 to 518 s each on 16 vCPUs (AMD EPYC, Intel Xeon)."]}